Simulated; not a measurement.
{"property": "XPS core-level shifts at a defect", "host": "hexagonal La₂O₃", "formula": "La2O3", "space_group": "P-3m1", "defect": "Y on a site of La next to a vacancy of La", "symbol": "Y_La–v_La(-3)", "charge": -3, "series": ["Core-level shifts of Y in hexagonal La₂O₃", "Core-level shifts of the host's atoms around a guest on a site of La next to a vacancy of La in hexagonal La₂O₃"], "method": "Every value is calculated by DFT, and not measured, in the plane-wave PAW program VASP 6.6.1. The cell has 120 sites, on a lattice from r²SCAN in our DFT code, with one mean-value k-point, a cutoff of 410 eV and the PAW files La, O and Y_sv. The start is the lowest state of this charge in an earlier search of many sites, shapes and spins, in r²SCAN and HSE06. Its relaxation is in the meta-GGA r²SCAN, as a closed shell. That state's bonds, charges and core levels are used to choose at most three atoms, within 5.5 Å of the defect. On that structure, r²SCAN, the screened hybrid HSE06 and the GGA PBEsol give each one's binding energy as the difference of two total energies (ΔSCF), without and with a whole core hole. Its electron leaves the cell, the valence electrons relax, and the atoms and the other core electrons are held. The hole has no spin, and there is no spin–orbit coupling. Such an energy holds a constant of the PAW file, so only its shift is given, from a reference in the same supercell. Our own code aligns each cell with the perfect one by its far atoms' core levels, and takes out the potential of a charged defect's images, as Kumagai and Oba's point charges (Phys. Rev. B 89, 195205) in the crystal's calculated static permittivity. Bader charges are from critic2, with the smooth valence density summed in the whole density's basins, so they can differ from all-electron ones. The warm-ups start from neutral atoms' density, which in a charged cell draws a harmless warning from VASP's mixer (BRMIX).", "definitions": "A positive shift is to a higher binding energy. It's that between two peaks of one sample, with one Fermi level, in the limit of few defects. A defect that moves the Fermi level also moves all the peaks together, which isn't counted. A charged defect's own potential is counted, with no screening by free carriers or by a nearby defect of the other sign. The initial-state part is from the Kohn–Sham core level in the ground state, and the screening part is the rest, which is negative where the electrons screen the hole better than at the reference. The final state is the one that an SCF with a closed shell reached, and there are no satellites, widths or intensities. Few atoms lie beside a dilute defect, so a shift doesn't show that its peak could be seen. A small v is a vacancy.", "lab_check": "This method missed its lab check, whose mark was a mean miss of 25%. On 36 shifts of a host's atom with one or two known bonds changed, r²SCAN's mean miss was 0.63 eV, or 56% of the measured shifts' mean size (59% in HSE06 and 52% in PBEsol). Of the 34 that were measured at 0.3 eV or more, it gave 33 the right sign and 1 almost no shift, but it gave the smaller shift of Si–H in silicon the wrong sign. All are lines of O, C, Si, Ge or As, so no metal's line was checked, and none was measured at a lone defect in a bulk crystal. They are of the same bond at a surface, at an interface or in a film, where its strain, screening and charge differ. Our shift was too large in 13 of the 14 where our defect was charged (mostly O–H), and too small in 15 of the 22 where it was neutral. On 6 shifts between two forms of a guest, mostly in heavily doped or implanted samples, r²SCAN's mean miss was 2.55 eV (89%), with every sign right. Most of that miss is from two shifts in SiO₂ between forms of opposite charge, which it made about 2.5 times too large.", "known_error": "In our tests in r²SCAN, a cell about twice as large moved 35 shifts at 16 charged defects by a mean 0.02 eV (1.5% of their mean size) and at most 0.08, and 12 shifts at 6 neutral ones by a mean 0.04 eV (6%) and at most 0.15, at a deep defect in silicon. A cutoff of 600 eV with harder PAW files for the light elements moved 20 shifts by a mean 0.01 eV (0.7%). Like atoms' core levels in the perfect cells differ by up to 0.04 eV, and mostly by under 0.01, so a shift of under 0.1 eV means little. Searching 61 defects again, with three times the random moves, found a lower state at 7 of their 183 stable charges (4%).", "lines": [{"line": "Y 3d", "atom": "Y1", "which": "the defect's own Y", "neighbours_in_r²SCAN": "5 O at 2.19 to 2.50 Å", "Bader_charge_in_r²SCAN_e": 2.15, "against": "the line of Y_La(0) in the same crystal", "shift_eV": {"r²SCAN": -0.53, "HSE06": -0.53, "PBEsol": -0.52}, "agreement_between_methods": "The three methods agree on the sign. They span 0.01 eV, or 2% of their mean size.", "parts_in_r²SCAN_eV": {"initial_state": -0.53, "screening": 0.0}, "alignment_and_images_included_in_r²SCAN_eV": -0.49, "reference_sites_in_r²SCAN": [{"neighbours": "7 O at 2.25 to 2.69 Å", "Bader_charge_e": 2.19}]}, {"line": "O 1s", "atom": "O2", "which": "the O whose bonds the defect changes most, or one of several such, which is on or near a site of its own, 2.2 Å from the nearest part of the defect", "neighbours_in_r²SCAN": "1 Y at 2.19 Å and 2 La at 2.28 Å", "Bader_charge_in_r²SCAN_e": -1.35, "against": "the line of O on the same kind of site in the perfect crystal", "shift_eV": {"r²SCAN": -0.63, "HSE06": -0.68, "PBEsol": -0.64}, "shift_from_the_mean_line_of_all_its_sites_eV": {"r²SCAN": -0.5, "HSE06": -0.55, "PBEsol": -0.51}, "agreement_between_methods": "The three methods agree on the sign. They span 0.05 eV, or 8% of their mean size.", "parts_in_r²SCAN_eV": {"initial_state": -0.69, "screening": 0.06}, "alignment_and_images_included_in_r²SCAN_eV": -0.6, "reference_sites_in_r²SCAN": [{"share": 0.33, "neighbours": "6 La at 2.73 Å", "Bader_charge_e": -1.44, "shift_from_the_mean_eV": -0.26}, {"is_this_atom's": true, "share": 0.67, "neighbours": "4 La at 2.37 to 2.45 Å", "Bader_charge_e": -1.36, "shift_from_the_mean_eV": 0.13}]}], "structure_in_r²SCAN": {"shape": "One Y lies on a 7-fold site of La, with 5 O at 2.19 to 2.50 Å. A 7-fold site of La is empty, 3.83 Å from the Y. Of the host's other atoms, these have drawn together: O–La from 3.68 to 2.68 Å.", "largest_force_eV_per_Å": 0.03, "triplet_above_the_closed_shell_at_this_structure_and_k_point_eV": 4.29, "nearest_and_most_shifted_atoms": {"columns": "atom, x, y and z (Å from the defect's middle), Bader charge (e), and initial-state shift (eV; La 3d, O 1s and Y 3d) from its own site in the perfect crystal, or for one of the defect's own atoms from its reference", "rows": ["Y1 1.040 -0.606 1.490 +2.15 -0.53", "O2 1.044 -0.610 -0.700 -1.35 -0.69", "O3 -0.871 0.471 1.803 -1.40 -0.63", "O4 0.877 -2.777 1.021 -1.39 -0.30", "O5 2.829 0.635 1.008 -1.39 -0.29", "O6 -1.033 2.969 -0.739 -1.33 -0.65", "O7 2.775 -1.584 2.995 -1.46 -0.23", "O8 -3.114 -0.622 -0.732 -1.33 -0.65", "O9 -3.291 1.885 -3.089 -1.42 -0.54", "O10 1.191 1.892 -3.121 -1.42 -0.53", "O11 -1.058 -2.038 -3.077 -1.42 -0.59", "O12 1.148 1.930 3.267 -1.42 -0.45", "O13 -1.088 -2.007 3.308 -1.42 -0.42", "O14 -1.049 0.540 -5.063 -1.37 -0.23", "La15 2.789 0.632 -1.468 +2.07 -0.38", "La16 0.841 -2.749 -1.466 +2.07 -0.39", "La17 -1.031 -3.975 -4.533 +2.07 -0.54"]}, "references": {"Y_La(0)": "One Y lies on a 7-fold site of La, with 7 O at 2.25 to 2.69 Å."}, "primitive_cell_Å": ["3.9352 0.0000 0.0000", "-1.9676 3.4080 0.0000", "0.0000 0.0000 6.1270"], "supercell_matrix": [[2, 4, 0], [2, -2, 0], [-1, -2, -2]], "nearest_image_Å": 13.6}, "run_times": ["r²SCAN relaxation in VASP, with core levels and a triplet's single point, 2 runs (119 to 120 atoms): 2,207 to 3,907 s each on 16 vCPUs (AMD EPYC).", "r²SCAN relaxation of the perfect cell in VASP, with core levels (120 atoms): 1,021 s on 16 vCPUs (AMD EPYC).", "r²SCAN single point in VASP, and its Bader charges in critic2, 3 runs (119 to 120 atoms): 481 to 1,369 s each on 16 vCPUs (AMD EPYC).", "r²SCAN single points without a core hole and with each, in VASP, from a semilocal warm-up, 3 runs (119 to 120 atoms): 2,112 to 2,648 s each on 16 vCPUs (AMD EPYC).", "HSE06 single point without a core hole, in VASP, from a semilocal warm-up, 3 runs (119 to 120 atoms): 1,509 to 1,659 s each on 16 vCPUs (AMD EPYC, Intel Xeon).", "HSE06 single point with a core hole, in VASP, from a semilocal warm-up, 5 runs (119 to 120 atoms): 1,027 to 2,327 s each on 16 vCPUs (AMD EPYC, Intel Xeon).", "PBEsol single points without a core hole and with each, in VASP, from a semilocal warm-up, 3 runs (119 to 120 atoms): 617 to 1,385 s each on 16 vCPUs (AMD EPYC, Intel Xeon).", "PBEsol single point without a core hole, in VASP, from a semilocal warm-up (120 atoms): 292 s on 16 vCPUs (AMD EPYC)."]}